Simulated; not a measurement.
{"formula": "RbNaFe2I8", "space_group": "P-3", "property": "Bader charges", "method": {"name": "r²SCAN+U+rVV10 (U = 2.5 eV on Fe), with Bader's analysis of the density", "program": "our DFT code", "known_error": "In our tests on over 100 crystals, our DFT code's and VASP's mean charges of an element differed by 0.01 e in the median, and by about 0.3 e at most, in perchlorates, where our DFT code's match a calculation with all the electrons."}, "notes": ["A Bader charge is not an oxidation state: in a salt it's usually smaller, and in an alloy it also counts how the atoms share the space.", "Our own script averages the atoms' charges, and gives any maximum of the density on a bond between two like atoms of a non-metal or metalloid to those atoms.", "The values leave out spin–orbit coupling.", "The remaining notes are on the crystal's structure and ground state.", "In our tests on five chlorides and bromides, the gap in r²SCAN with a U was up to 1.5 eV too narrow.", "With spin–orbit coupling a gap in r²SCAN+U+rVV10 is usually too narrow, so it needn't be nearer the real one than the gap without.", "r²SCAN+U+rVV10 can choose the wrong magnetic order, or give one to a crystal that really has none."], "caution": "The crystal's structure or ground state is in some doubt; see the notes after the results.", "values": {"mean_charges_e": {"Rb": 0.88, "Na": 0.86, "Fe": 1.14, "I": -0.5}, "mean_basin_volumes_Å3": {"Rb": 34.5, "Na": 9.9, "Fe": 14.2, "I": 51.4}}, "structure": {"cell": {"a": 7.294, "c": 10.519}, "sites": [["Rb", "1a", 0, 0, 0], ["Na", "1b", 0, 0, 0.5], ["Fe", "2d", "1/3", "2/3", 0.2449], ["I", "2d", "1/3", "2/3", 0.0024], ["I", "6g", -0.0067, 0.3371, 0.3179]], "relaxed_in": "r²SCAN+U+rVV10 (U = 2.5 eV on Fe)", "starting_structure": "a calculated one from the Alexandria database"}, "ground_state": {"method": "r²SCAN+U+rVV10", "program": "our DFT code", "energy_above_hull_meV_per_atom": 61, "magnetic_order": "antiferromagnetic"}, "notes_on_the_results": {"notes": ["The remaining notes are on the crystal's structure and ground state.", "In its magnetic order, a distortion shifts atoms by up to 0.01 Å, which is averaged out in the structure that is given.", "The ground state's band edges weren't searched for again with spin–orbit coupling, so its gap with that may be too wide."]}, "run_times": {"this_property": ["Our DFT code, r²SCAN+U+rVV10 single point with Bader charges (24 atoms, 48 k-points, spin-polarised): 89 s on 16 vCPUs (AMD EPYC)."]}}